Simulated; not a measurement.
{"formula": "HgCd7Te8", "space_group": "F-43m", "property": "point defect", "of": {"defect": "Li on Cd's site", "site": ["Cd", "24g", 0.0003, 0.25, 0.25]}, "method": {"name": "HSE06 supercell at one k-point, with the atoms relaxed from where r²SCAN+rVV10 left them after a search in PBEsol, and corrected for its size, with r²SCAN+rVV10's changes of energy in a larger supercell of 128 atoms", "program": "VASP 6.6.1, with our DFT code for the band gap and the permittivities, and pydefect 0.10.1 for the correction", "known_error": "Only two deep acceptors' levels were checked, which were 0.06 and 0.13 eV deeper than measured; those tests had no larger supercell and no relaxation in the hybrid."}, "notes": ["This Li has no valence electron left to give once the defect's charge is −1, so at +1 the further holes are on the host's atoms. Only the nearest neighbours are listed, so longer bonds may be left out. An element's sites are numbered in the order in which the structure lists them.", "The remaining notes are on the crystal's structure and ground state.", "Without spin–orbit coupling, a narrow gap in r²SCAN+rVV10 of a compound of Sb, Te, Hg or Tl can be too wide as well as too narrow.", "With spin–orbit coupling a gap in r²SCAN+rVV10 is usually too narrow, so it needn't be nearer the real one than the gap without."], "caution": "Some of these results are doubtful; see the notes after them.", "structure": {"cell": {"a": 13.037}, "sites": [["Hg", "4a", 0, 0, 0], ["Cd", "4b", 0.5, 0.5, 0.5], ["Cd", "24g", 0.0003, 0.25, 0.25], ["Te", "16e", 0.375, 0.375, 0.375], ["Te", "16e", 0.8747, 0.8747, 0.8747]], "relaxed_in": "r²SCAN+rVV10", "starting_structure": "an ordered model of a disordered alloy, made by putting other elements into a structure from the Materials Project or the Crystallography Open Database and relaxing it with the learned potential PET-OMat"}, "values": {"host_band_gap_eV": 1.28, "stable_charges": [1, -1], "further_charges_may_be_stable": true, "transition_levels": [{"charges": "+1/-1", "above_valence_band_eV": 0.11, "below_conduction_band_eV": 1.16}]}, "ground_state": {"method": "r²SCAN+rVV10", "program": "our DFT code", "energy_above_hull_meV_per_atom": 2, "magnetic_order": "none"}, "notes_on_the_results": {"notes": ["Charges from +1 to −1 were calculated, in a supercell of 64 atoms whose images lie 13.0 Å apart. There, at one mean-value k-point, away from Γ, VASP relaxed 24 defect structures with PBEsol, and then, with r²SCAN+rVV10, the best at each charge that the defect held. A relaxation stops, often at its first step in the second functional, once it is predicted to gain under 4 meV more in the first or 8 meV in the second, and that gain is counted. One that runs out of steps may have up to 50 meV left. The size correction (after Kumagai and Oba) uses a static permittivity of 11.7. Each of two sites of Cd had its own search through the charges. The numbers here are for the site Cd2, on which the defect costs least in r²SCAN+rVV10, to within 0.05 eV, at a charge of −1.", "VASP then relaxed the perfect cell and three of the defect's structures in HSE06, on the same lattice but without dispersion forces. The perfect cell's atoms moved by up to 0.01 Å, which gained 0.01 eV, and the defect's structures were given the same moves beforehand. The valence-band top is the perfect cell's highest level, moved by r²SCAN's step from its k-point to the true top, and the gap of 1.3 eV is HSE06's by our DFT code. These values leave out spin–orbit coupling, which narrows the ground state's gap by 0.25 eV.", "With r²SCAN+rVV10, VASP also relaxed the states that are stable or nearly so in a larger supercell, of 128 atoms whose images lie 18.4 Å apart, and corrected them likewise. That changed their energies by +0.06 eV at +1 and 0.00 eV at −1. HSE06 wasn't run in that cell, and its energies at those charges are given the same changes.", "As the Fermi level rises through the gap, the defect's charge goes from +1 to −1. (+1/−1) lies 0.11 eV above the valence-band top and 1.16 eV below the conduction-band bottom. It takes more than one electron at once, but there the charge 0 lies 0.06 eV higher by a hydrogen-like estimate, so near that a negative U isn't shown.", "Counting from the valence-band top, the study from r²SCAN+rVV10's energies, in the same gap, has (0/−1) shallow, about 0.055 eV from the valence-band top by a hydrogen-like model.", "At a charge of −1, it has 4 Te at 2.72 Å, where Cd had 4 Te at 2.82 Å. At a charge of +1, it has 4 Te at 2.61 to 2.76 Å, where Cd had 4 Te at 2.82 Å, and lies 0.6 Å off the site, and 2 Te atoms have moved 0.9 Å off their sites, and two Te have formed a bond of 2.79 Å.", "In HSE06 some of the charge is in a band at a charge of 0, so that state is left out.", "The defect's own relaxation in HSE06 gained 0.03 eV at +1 and 0.01 eV at −1.", "The levels on the other site are only for information, and are from r²SCAN+rVV10's energies in the first supercell, counted from HSE06's valence-band top. On Cd1 it costs as much in mid-gap, and has (0/−1) shallow, about 0.055 eV from the valence-band top by a hydrogen-like model.", "A charge of 0 came out stable in r²SCAN, and here its energy is only an estimate, so the level that skips it may be false.", "The level (+1/−1) lies so near the valence-band top that the charge +1 may not be stable.", "The remaining notes are on the crystal's structure and ground state.", "The ground state's band edges weren't searched for again with spin–orbit coupling, so its gap with that may be too wide."]}, "run_times": {"this_property": ["Our DFT code, r²SCAN single point, 2 runs (16 atoms): 5 s (16 k-points) and 16 s (4×4×4 k-mesh) on 4 vCPUs (AMD EPYC).", "Our DFT code, r²SCAN single point with band energies (16 atoms, 4×4×4 k-mesh, bands at 20 k-points): 15 s on 16 vCPUs (AMD EPYC).", "Our DFT code, r²SCAN single point with band energies, 2 runs (16 atoms, 4×4×4 k-mesh): 23 s (bands at 2 k-points) and 26 s (bands at 4 k-points) on 4 vCPUs (AMD EPYC).", "Our DFT code, HSE06 single point with band energies (16 atoms, 3×3×3 k-mesh, bands at 1 k-point): 93 s on 16 vCPUs (AMD EPYC).", "Our DFT code, r²SCAN DFPT Γ-point phonons, permittivity and Born charges with their ground state (16 atoms, 4×4×4 k-mesh, further k-points of its own for the field's response): 3.0 min on 16 vCPUs (AMD EPYC).", "pydefect, finite-size charge corrections, 25 runs: 2 to 3 s each on 4 vCPUs, summing to 62 s.", "Its runs, timed or not, include those on the perfect crystal, and the semilocal search for the defect's structures."]}}